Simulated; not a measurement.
{"step": "MoH(Cp)* → MoH* + (Cp)*", "abbreviations": {"Cp": "cyclopentadienyl, C5H5"}, "face": "Mo(111)", "about": "Part of a network of reactions for the thermal atomic layer deposition of Mo on itself. The slab was cut from the crystal at rev-vdW-DF2's lattice (a = 3.149 Å), and is 9.7 Å thick, with its lowest 50% of atoms held. In rev-vdW-DF2 its surface energy is 8% above that of the lowest face that was tried, (110). In rev-vdW-DF2's tests of this slab with Cl, CO and an adatom, a finer k-mesh than the energies' moved an energy of adsorption by up to 0.03 eV (1.5%), a wider cell (where the site was the same) by 0.010 eV (0.6%), and more held layers by 0.06 eV (3.7%), where the percentages are of those energies' mean size.", "method": "Plane-wave PAW DFT in our DFT code. rev-vdW-DF2 made the structures and vibrations, from starts that learned potentials proposed, and r²SCAN+rVV10, optB88-vdW and RPBE are single points on those structures. optB88-vdW is close kin to rev-vdW-DF2, so their agreement shows little, and RPBE has no dispersion, so it binds large fragments too weakly. A star marks what is adsorbed. Each fragment is alone in its cell on a clean face, where a film that grows is crowded and rough. Energies are electronic, with no zero-point energy unless they say so. The slab is Mo84, with its lowest 42 atoms held, in a cell of 1.20 nm² by 27.5 Å, with a dipole correction. Its k-mesh is 2×2 shifted for structures and 3×3 shifted for energies, which are extrapolated from a Gaussian smearing of 0.2 eV. Each energy had a search for lower electronic states. rev-vdW-DF2's also tested for a magnet, and the other methods have spin only where it found one. Wavenumbers are with the slab held still, so by the reduced mass the stretch of a bond to one of its atoms is too low, by up to about half where that atom is much the lighter. Reactants and products are each at their lowest found, and apart, from runs that aren't among those timed here. Atoms count as bonded within 1.22 times the sum of their covalent radii plus 0.1 Å, and hollows of different stacking aren't told apart.", "search": "The learned potential PET-MAD began 64 scans, and refined the lowest, which it also tried at 24 other places. Another learned potential climbed from 32 copies of the lowest tops. DFT tried 2 of the lowest paths, and a lower one may exist. Moves between sites and conformers are taken to be faster than the step. One calculator jumped between all these structures, which is the likely cause of any warning on its trajectory's energy.", "known_errors": ["Against 15 barriers of small molecules on Ru, Rh, Ir and NiAl, derived from measurements (three are those of functionals that match molecular beams, one of them RPBE), the mean absolute error was 0.41 eV (46% of the mean size) in rev-vdW-DF2, 0.50 (55%) in r²SCAN+rVV10, 0.35 (39%) in optB88-vdW and 0.16 (18%) in RPBE. On average rev-vdW-DF2 put the 7 from the gas 0.56 eV (77%) too low, the 5 splittings on the surface 0.29 eV (31%) too low and the 3 recombinations 0.28 eV (22%) too high. In rev-vdW-DF2, 29 differences between them of over 0.2 eV (0.87 on average) were 58% off, and 86% had the right sign. So rev-vdW-DF2 missed our pass mark (0.2 eV and 25%, with differences under 50% off and 85% right in sign). RPBE met it. Trends between faces are barely tested. No measured case had a halogen, a precursor or a large ligand, or was on Mo or a silicide.", "In all 26 whole reactions that were checked against tabulated enthalpies (of metal halides, carbonyls and RuO₄), all four methods put the way from the gaseous precursor to the film too far uphill, by a mean 1.6 to 1.9 eV a molecule (47% to 57% of the mean size). Their spread doesn't show this error, and how it's shared among the steps is unknown.", "A random 162 steps were searched again on PET-MAD alone, about three times as hard and from another seed. In rev-vdW-DF2 its top was over 0.1 eV lower (about 14% of a typical barrier) in 24, and that much higher in 11. Only 10 of the lower ones were converged saddles that lead to the products, and those were at most 0.5 eV lower.", "As a test of the program alone, VASP made r²SCAN+rVV10 single points on the same structures for 1099 steps of smaller fragments without spin. Its barriers differed from our DFT code's by a mean 0.004 eV (0.6% of their mean size), and by at most 0.03."], "outcome": "The top is a saddle that was converged on DFT's forces, with a negative curvature along its mode. DFT relaxations from its two sides gave the structures before and after it. Those could stop at 0.05 eV/Å, so either may be a shelf and no true minimum.", "top_above_the_reactants_eV": {"rev-vdW-DF2": 0.99, "r²SCAN+rVV10": 1.05, "optB88-vdW": 1.03, "RPBE": 1.37, "range": "0.38 eV, 34% of their mean size (0.06 eV without RPBE)"}, "reaction_energy_eV": {"rev-vdW-DF2": 0.3, "r²SCAN+rVV10": 0.36, "optB88-vdW": 0.25, "RPBE": 0.43, "range": "0.18 eV, 54% of their mean size (0.11 eV without RPBE)", "signs": "agree"}, "rates": {"about": "By transition-state theory, at kT/h over the highest in free energy of the top and the two sides, with no tunnelling, diffusion or count of equivalent paths. Where two fragments meet, a constant is per site, and is to be multiplied by both coverages. The adsorbate's atoms vibrate harmonically on a rigid slab, with imaginary modes and those under 50 cm⁻¹ raised to that, which understates the entropy of what is loosely bound.", "°C": [200, 300, 400], "forward": {"rev-vdW-DF2_zero_point_change_to_the_top_eV": -0.15, "rev-vdW-DF2_prefactor_over_the_top_at_300_°C_per_s": "1.5e+12", "log10_rate_constant_per_s": {"rev-vdW-DF2": [3.1, 4.7, 5.9], "r²SCAN+rVV10": [2.5, 4.2, 5.4], "optB88-vdW": [2.7, 4.4, 5.6], "RPBE": [-1.0, 1.4, 3.0], "range": [4.1, 3.3, 2.9], "range_without_RPBE": [0.6, 0.5, 0.5]}}, "backward": {"rev-vdW-DF2_zero_point_change_to_the_top_eV": -0.13, "rev-vdW-DF2_prefactor_over_the_top_at_300_°C_per_s": "1.3e+12", "log10_rate_constant_per_s": {"rev-vdW-DF2": [6.1, 7.2, 7.9], "r²SCAN+rVV10": [6.1, 7.1, 7.9], "optB88-vdW": [5.2, 6.4, 7.3], "RPBE": [3.4, 5.0, 6.1], "range": [2.7, 2.2, 1.8], "range_without_RPBE": [0.9, 0.8, 0.6]}}}, "in_rev-vdW-DF2": {"apart": {"MoH(Cp)*": "Mo to 7 Mo; H to 2 Mo", "MoH*": "Mo to 7 Mo; H to 1 Mo", "(Cp)*": "C to 1 Mo (×5)"}, "along_the_path": {"before": {"eV_against_the_top_on_the_structures_mesh": -0.6, "parting_Mo1–C8_Å": 2.47, "bonded": "Mo to 7 Mo; C to 1 Mo (×5); H to 2 Mo"}, "top": {"eV_against_the_top_on_the_structures_mesh": 0.0, "parting_Mo1–C8_Å": 3.19, "bonded": "Mo to 7 Mo; C to 2 Mo; C to 3 Mo; H to 1 Mo; C to 1 Mo (×3); H to 2 Mo"}, "after": {"eV_against_the_top_on_the_structures_mesh": -0.2, "parting_Mo1–C8_Å": 3.6, "bonded": "Mo to 7 Mo; C to 2 Mo (×2); H to 1 Mo (×2); C to 1 Mo (×3); H to 2 Mo"}}, "at_the_top": {"bonds_to_the_slab_Å": {"Mo1–Mo(s)": [2.4, 2.68, 2.69, 2.69, 3.02, 3.03, 3.04], "C2–Mo(s)": [2.5, 2.6], "C4–Mo(s)": [2.43, 2.61, 2.64], "H5–Mo(s)": [2.14], "C6–Mo(s)": [2.35], "C8–Mo(s)": [2.32], "C10–Mo(s)": [2.37], "H12–Mo(s)": [1.97, 2.08]}, "own_bonds_Å": {"C2–C4": 1.47, "C4–C6": 1.47, "C6–C8": 1.43, "C2–C10": 1.45, "C8–C10": 1.43, "Mo1–H12": 2.01}, "bader_charge_e": -1.17, "bader_charges_e": {"Mo1": 0.06, "C2": -0.21, "C4": -0.25, "C6": -0.14, "C8": -0.15, "C10": -0.13}, "work_function_eV": {"clean": 4.27, "with_it": 3.87}, "d_band_centre_of_the_bonded_atoms_when_clean_eV": -0.17, "largest_move_of_a_slab_atom_Å": 0.26, "wavenumbers_cm-1": "101i 61 123 127 143 198 207 265 318 527 541 596 685 724 730 762 798 847 854 869 881 984 1010 1020 1040 1091 1146 1213 1285 1351 1356 2541 2760 3070 3123 3143", "structure_Å": "Mo1 0.00 0.00 0.85; C2 -0.92 4.65 1.67; H3 -0.63 5.70 1.89; C4 -2.31 4.20 1.56; H5 -3.16 4.88 1.90; C6 -2.32 2.82 2.06; H7 -3.23 2.25 2.22; C8 -1.02 2.49 2.56; H9 -0.77 1.61 3.16; C10 -0.14 3.56 2.23; H11 0.91 3.63 2.50; H12 1.25 -1.54 1.17; Mo(s) 0.00 0.02 -1.54; Mo(s) 0.88 -2.51 -0.62; Mo(s) 1.74 1.95 -0.67; Mo(s) -2.56 0.50 -0.68; Mo(s) 2.53 -0.50 0.09; Mo(s) -1.68 -1.95 0.06; Mo(s) -0.86 2.48 0.24; Mo(s) -1.69 4.86 -0.70; Mo(s) -4.23 5.27 0.09"}}, "run_times": ["a search for a fragment's poses with the learned potential PET-MAD (96 atoms): 1,213 s on 16 vCPUs (Intel Xeon).", "a search for a step's saddles with the learned potential PET-MAD (96 atoms): 3,500 s on 16 vCPUs (Intel Xeon).", "rev-vdW-DF2 search for a saddle and its ends in our DFT code, with the learned potential PET-MAD choosing the steps (96 atoms): 1,205 s on 16 vCPUs (AMD EPYC).", "rev-vdW-DF2 relaxation of a slab in our DFT code (84 atoms): 71 s on 16 vCPUs (Intel Xeon).", "rev-vdW-DF2 single point on a slab in our DFT code, with a search for lower electronic states, 3 runs (84 to 96 atoms): 73 to 709 s each on 16 vCPUs (AMD EPYC, Intel Xeon).", "r²SCAN+rVV10 single point on a slab in our DFT code, with a search for lower electronic states, 2 runs (84 to 96 atoms): 220 to 595 s each on 16 vCPUs (AMD EPYC, Intel Xeon).", "optB88-vdW single point on a slab in our DFT code, with a search for lower electronic states, 2 runs (84 to 96 atoms): 70 to 306 s each on 16 vCPUs (AMD EPYC, Intel Xeon).", "RPBE single point on a slab in our DFT code, with a search for lower electronic states, 2 runs (84 to 96 atoms): 80 to 103 s each on 16 vCPUs (AMD EPYC, Intel Xeon).", "searches for saddles and their ends with a learned potential, and not DFT (96 atoms): 31 s on one shared H100.", "rev-vdW-DF2 force constants of an adsorbate by finite differences in our DFT code, 2 runs (96 atoms): 648 to 2,028 s each on 16 vCPUs (AMD EPYC, Intel Xeon)."]}